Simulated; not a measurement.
{"series": "Knocking O, kicked with any ligands of its own, off bare Al(110), along the normal, after a modification (added O)", "what_changes": "the coverage, and with it the site", "about": "These values are gathered from the members' own records, and the series may have further members that aren't given here. A pair of members is compared in the methods that have both. The methods disagree on it if two put it in opposite orders, each by more than any stated margin, and it's otherwise too close to tell if one is within that margin. Signs are counted likewise. A percentage is null where the mean size is within the margin. Agreement between methods doesn't show that they're right.", "quantities": [{"quantity": "the least kick that takes it off, in eV", "methods_and_checks": ["Molecular dynamics in r²SCAN in VASP, on few k-points, with each threshold found to within 3%. Where surfaces are compared, each has one site, chosen for its few bonds to the host, and beside a foreign atom if any is. It needn't be the easiest site. A group's atoms all get the same velocity, and the threshold for a recoil of just one of them could be quite different. A sample was searched again in other functionals. Three thresholds in r²SCAN were checked against electron-beam damage. A threshold's largest part is the energy to free an atom, which was checked by 24 elements' cohesive energies, without zero-point or spin–orbit terms. In r²SCAN those are a mean of 0.36 eV (6%) off, and the differences between elements 0.51 eV (25%), of which 94% have the right sign. The three thresholds meet the marks that were set beforehand, but those differences miss theirs, of 20%, so a comparison between elemental solids is rough."], "members": [{"member": "1 in the cell, or 1.1 per nm²: O from atom 64, with 3 bonds to Al", "r²SCAN": 8.84}, {"member": "2 in the cell, or 2.2 per nm²: O from atom 64, with 3 bonds to Al", "r²SCAN": 9.19}, {"member": "4 in the cell, or 4.4 per nm²: O from atom 66, with 2 bonds to Al", "r²SCAN": 10.4}, {"member": "6 in the cell, or 6.7 per nm²: O from atom 67, with 2 bonds to Al", "r²SCAN": 10.3}, {"member": "8 in the cell, or 8.9 per nm²: O from atom 66, with 2 bonds to Al", "r²SCAN": 10.7, "PBEsol": 10.7, "RPBE": 9.75}, {"member": "12 in the cell, or 13.3 per nm²: O from atom 72, with 2 bonds to Al", "r²SCAN": 10.4}, {"member": "16 in the cell, or 17.8 per nm²: O from atom 57, with 2 bonds to Al", "r²SCAN": 10.5}, {"member": "24 in the cell, or 26.7 per nm²: O from atom 83, with 2 bonds to Al", "r²SCAN": 10.3}]}, {"quantity": "the frozen removal energy, in eV", "methods_and_checks": ["In VASP, on few k-points. The energy to take the kicked atoms far away with every atom frozen, theirs and the slab's, as single points on the r²SCAN structure. The slab and the free atoms are each neutral, and each the lowest that a few starting spins led to. The other methods start from r²SCAN's electronic states, and only rVV10 has long-range dispersion. Nothing relaxes, so it's more than a desorption energy. It can't be measured."], "members": [{"member": "1 in the cell, or 1.1 per nm²: O from atom 64, with 3 bonds to Al", "r²SCAN": 7.09, "r²SCAN+rVV10": 7.17, "PBEsol": 7.5, "RPBE": 6.57}, {"member": "2 in the cell, or 2.2 per nm²: O from atom 64, with 3 bonds to Al", "r²SCAN": 7.39, "r²SCAN+rVV10": 7.46, "PBEsol": 7.73, "RPBE": 6.83}, {"member": "4 in the cell, or 4.4 per nm²: O from atom 66, with 2 bonds to Al", "r²SCAN": 8.54, "r²SCAN+rVV10": 8.59, "PBEsol": 8.78, "RPBE": 8.0}, {"member": "6 in the cell, or 6.7 per nm²: O from atom 67, with 2 bonds to Al", "r²SCAN": 8.64, "r²SCAN+rVV10": 8.7, "PBEsol": 8.89, "RPBE": 8.14}, {"member": "8 in the cell, or 8.9 per nm²: O from atom 66, with 2 bonds to Al", "r²SCAN": 8.65, "r²SCAN+rVV10": 8.72, "PBEsol": 8.84, "RPBE": 8.05}, {"member": "12 in the cell, or 13.3 per nm²: O from atom 72, with 2 bonds to Al", "r²SCAN": 9.0, "r²SCAN+rVV10": 9.03, "PBEsol": 9.17, "RPBE": 8.41}, {"member": "16 in the cell, or 17.8 per nm²: O from atom 57, with 2 bonds to Al", "r²SCAN": 9.03, "r²SCAN+rVV10": 9.07, "PBEsol": 9.19, "RPBE": 8.43}, {"member": "24 in the cell, or 26.7 per nm²: O from atom 83, with 2 bonds to Al", "r²SCAN": 8.98, "r²SCAN+rVV10": 9.01, "PBEsol": 9.15, "RPBE": 8.38}], "agreement": {"margin": 0.1, "all methods": {"on_each_member's_sign": {"agree": 8, "disagree": 0}, "on_each_pair's_order": {"agree": 22, "disagree": 0, "too_close_to_tell": 6}}, "r²SCAN+rVV10 against r²SCAN": {"on_each_member's_sign": {"agree": 8, "disagree": 0}, "on_each_pair's_order": {"agree": 23, "disagree": 0, "too_close_to_tell": 5}, "mean_difference": 0.0537, "mean_absolute_difference_as_percent_of_the_mean_size": 0.6, "mean_absolute_difference_in_changes_between_members_as_percent_of_their_mean_size": 2.8}, "PBEsol against r²SCAN": {"on_each_member's_sign": {"agree": 8, "disagree": 0}, "on_each_pair's_order": {"agree": 22, "disagree": 0, "too_close_to_tell": 6}, "mean_difference": 0.241, "mean_absolute_difference_as_percent_of_the_mean_size": 2.9, "mean_absolute_difference_in_changes_between_members_as_percent_of_their_mean_size": 12.6}, "RPBE against r²SCAN": {"on_each_member's_sign": {"agree": 8, "disagree": 0}, "on_each_pair's_order": {"agree": 22, "disagree": 0, "too_close_to_tell": 6}, "mean_difference": -0.564, "mean_absolute_difference_as_percent_of_the_mean_size": 6.7, "mean_absolute_difference_in_changes_between_members_as_percent_of_their_mean_size": 5.7}}}]}